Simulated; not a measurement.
{"series": "A molecule parts over two of the surface's atoms (the etchant: HF; the surface: AlN(10-10), with one F on each top Al and one H on each top N; the atoms to which its halves are drawn: Al and NH)", "what_changes": "the proton's relay", "about": "These values are gathered from the members' own records, and the series may have further members that aren't given here. A pair of members is compared in the methods that have both. The methods disagree on it if two put it in opposite orders, each by more than any stated margin, and it's otherwise too close to tell if one is within that margin. Signs are counted likewise. A percentage is null where the mean size is within the margin. Agreement between methods doesn't show that they're right.", "quantities": [{"quantity": "the barrier from the lowest earlier minimum on the surface to the saddle, in eV", "methods_and_checks": ["Plane-wave PAW DFT on slabs in VASP 6.6.1, with no zero-point terms. A learned potential proposed the structures, r²SCAN+rVV10 converged them, and any other method is a single point on those. This sort of step hasn't been checked against measurements. Where 17 saddles from the same search were set against experiments, mostly for small molecules on silicon and metals, r²SCAN+rVV10's energy from the gas was off by 0.38 eV on average (70% of their mean size), and too low in 16. These checks, and any counts of repeated searches, are from calculations in our DFT code, another code. The quickest 26 of 28 steps that were searched afresh in both codes had the same sort of outcome, though in one a search found only a part of the path. Their r²SCAN+rVV10 barriers and other energies differed by a mean 0.018 eV (under 2%), and by at most 0.05 eV but for two reaction energies (0.13 and 0.28 eV), whose searches probably found different products. The other 2 weren't compared. RPBE has no dispersion term, so can put a state that dispersion binds, as it does a large adsorbed molecule, far too high. The methods' agreement is therefore also counted without it."], "members": [{"member": "HF", "note": "Its own record lists a doubt. Its path starts after some of the surface's atoms have changed their bonds, whose barrier wasn't calculated.", "r²SCAN+rVV10": 1.94, "HSE06-D3(BJ)": 2.16, "rev-vdW-DF2": 1.9, "RPBE": 2.28}, {"member": "H₂O", "note": "Only a later part of the step has a saddle."}, {"member": "NH₃", "note": "Only a part of the step has a saddle."}, {"member": "none", "r²SCAN+rVV10": 1.69, "HSE06-D3(BJ)": 1.82, "rev-vdW-DF2": 1.67, "RPBE": 1.91}], "agreement": {"margin": 0.03, "all methods but RPBE": {"on_each_member's_sign": {"agree": 2, "disagree": 0}, "on_each_pair's_order": {"agree": 1, "disagree": 0}}, "all methods": {"on_each_member's_sign": {"agree": 2, "disagree": 0}, "on_each_pair's_order": {"agree": 1, "disagree": 0}}, "HSE06-D3(BJ) against r²SCAN+rVV10": {"on_each_member's_sign": {"agree": 2, "disagree": 0}, "on_each_pair's_order": {"agree": 1, "disagree": 0}, "mean_difference": 0.175, "mean_absolute_difference_as_percent_of_the_mean_size": 9.6, "mean_absolute_difference_in_changes_between_members_as_percent_of_their_mean_size": 36.0}, "rev-vdW-DF2 against r²SCAN+rVV10": {"on_each_member's_sign": {"agree": 2, "disagree": 0}, "on_each_pair's_order": {"agree": 1, "disagree": 0}, "mean_difference": -0.03, "mean_absolute_difference_as_percent_of_the_mean_size": 1.7, "mean_absolute_difference_in_changes_between_members_as_percent_of_their_mean_size": 8.0}, "RPBE against r²SCAN+rVV10": {"on_each_member's_sign": {"agree": 2, "disagree": 0}, "on_each_pair's_order": {"agree": 1, "disagree": 0}, "mean_difference": 0.28, "mean_absolute_difference_as_percent_of_the_mean_size": 15.4, "mean_absolute_difference_in_changes_between_members_as_percent_of_their_mean_size": 48.0}}}, {"quantity": "the largest rise on the whole way from the reactants to the products, any desorption included, in eV", "methods_and_checks": ["Plane-wave PAW DFT on slabs in VASP 6.6.1, with no zero-point terms. A learned potential proposed the structures, r²SCAN+rVV10 converged them, and any other method is a single point on those. This sort of step hasn't been checked against measurements. Where 17 saddles from the same search were set against experiments, mostly for small molecules on silicon and metals, r²SCAN+rVV10's energy from the gas was off by 0.38 eV on average (70% of their mean size), and too low in 16. These checks, and any counts of repeated searches, are from calculations in our DFT code, another code. The quickest 26 of 28 steps that were searched afresh in both codes had the same sort of outcome, though in one a search found only a part of the path. Their r²SCAN+rVV10 barriers and other energies differed by a mean 0.018 eV (under 2%), and by at most 0.05 eV but for two reaction energies (0.13 and 0.28 eV), whose searches probably found different products. The other 2 weren't compared. RPBE has no dispersion term, so can put a state that dispersion binds, as it does a large adsorbed molecule, far too high. The methods' agreement is therefore also counted without it."], "members": [{"member": "HF", "note": "Its own record lists a doubt. Its path starts after some of the surface's atoms have changed their bonds, whose barrier wasn't calculated. It includes the relay's own desorption. In r²SCAN+rVV10 its surface after the step lies 0.65 eV above the lowest product found, so a better way to the gas may need up to that much less.", "r²SCAN+rVV10": 2.3, "HSE06-D3(BJ)": 2.37, "rev-vdW-DF2": 2.19, "RPBE": 2.28}, {"member": "H₂O", "note": "Only a later part of the step has a saddle."}, {"member": "NH₃", "note": "Its own record lists a doubt. It includes the relay's own desorption. In r²SCAN+rVV10 its surface after the step lies 0.30 eV above the lowest product found, so a better way to the gas may need up to that much less.", "r²SCAN+rVV10": 2.55, "HSE06-D3(BJ)": 2.46, "rev-vdW-DF2": 2.51, "RPBE": 2.29}, {"member": "none", "r²SCAN+rVV10": 1.69, "HSE06-D3(BJ)": 1.82, "rev-vdW-DF2": 1.67, "RPBE": 1.91}], "agreement": {"margin": 0.03, "all methods but RPBE": {"on_each_member's_sign": {"agree": 3, "disagree": 0}, "on_each_pair's_order": {"agree": 3, "disagree": 0}}, "all methods": {"on_each_member's_sign": {"agree": 3, "disagree": 0}, "on_each_pair's_order": {"agree": 2, "disagree": 0, "too_close_to_tell": 1}}, "HSE06-D3(BJ) against r²SCAN+rVV10": {"on_each_member's_sign": {"agree": 3, "disagree": 0}, "on_each_pair's_order": {"agree": 3, "disagree": 0}, "mean_difference": 0.0367, "mean_absolute_difference_as_percent_of_the_mean_size": 4.4, "mean_absolute_difference_in_changes_between_members_as_percent_of_their_mean_size": 25.6}, "rev-vdW-DF2 against r²SCAN+rVV10": {"on_each_member's_sign": {"agree": 3, "disagree": 0}, "on_each_pair's_order": {"agree": 3, "disagree": 0}, "mean_difference": -0.0567, "mean_absolute_difference_as_percent_of_the_mean_size": 2.6, "mean_absolute_difference_in_changes_between_members_as_percent_of_their_mean_size": 10.5}, "RPBE against r²SCAN+rVV10": {"on_each_member's_sign": {"agree": 3, "disagree": 0}, "on_each_pair's_order": {"agree": 2, "disagree": 0, "too_close_to_tell": 1}, "mean_difference": -0.02, "mean_absolute_difference_as_percent_of_the_mean_size": 7.6, "mean_absolute_difference_in_changes_between_members_as_percent_of_their_mean_size": 55.8}}}, {"quantity": "the saddle's energy from the gas, in eV", "methods_and_checks": ["Plane-wave PAW DFT on slabs in VASP 6.6.1, with no zero-point terms. A learned potential proposed the structures, r²SCAN+rVV10 converged them, and any other method is a single point on those. This sort of step hasn't been checked against measurements. Where 17 saddles from the same search were set against experiments, mostly for small molecules on silicon and metals, r²SCAN+rVV10's energy from the gas was off by 0.38 eV on average (70% of their mean size), and too low in 16. These checks, and any counts of repeated searches, are from calculations in our DFT code, another code. The quickest 26 of 28 steps that were searched afresh in both codes had the same sort of outcome, though in one a search found only a part of the path. Their r²SCAN+rVV10 barriers and other energies differed by a mean 0.018 eV (under 2%), and by at most 0.05 eV but for two reaction energies (0.13 and 0.28 eV), whose searches probably found different products. The other 2 weren't compared. RPBE has no dispersion term, so can put a state that dispersion binds, as it does a large adsorbed molecule, far too high. The methods' agreement is therefore also counted without it."], "members": [{"member": "HF", "note": "Its own record lists a doubt. Its path starts after some of the surface's atoms have changed their bonds, whose barrier wasn't calculated.", "r²SCAN+rVV10": 0.83, "HSE06-D3(BJ)": 1.25, "rev-vdW-DF2": 1.0, "RPBE": 2.01}, {"member": "H₂O", "note": "Only a later part of the step has a saddle."}, {"member": "NH₃", "note": "Only a part of the step has a saddle."}, {"member": "none", "r²SCAN+rVV10": 1.12, "HSE06-D3(BJ)": 1.34, "rev-vdW-DF2": 1.21, "RPBE": 1.76}], "agreement": {"margin": 0.03, "all methods but RPBE": {"on_each_member's_sign": {"agree": 2, "disagree": 0}, "on_each_pair's_order": {"agree": 1, "disagree": 0}}, "all methods": {"on_each_member's_sign": {"agree": 2, "disagree": 0}, "on_each_pair's_order": {"agree": 0, "disagree": 1}}, "HSE06-D3(BJ) against r²SCAN+rVV10": {"on_each_member's_sign": {"agree": 2, "disagree": 0}, "on_each_pair's_order": {"agree": 1, "disagree": 0}, "mean_difference": 0.32, "mean_absolute_difference_as_percent_of_the_mean_size": 32.8, "mean_absolute_difference_in_changes_between_members_as_percent_of_their_mean_size": 69.0}, "rev-vdW-DF2 against r²SCAN+rVV10": {"on_each_member's_sign": {"agree": 2, "disagree": 0}, "on_each_pair's_order": {"agree": 1, "disagree": 0}, "mean_difference": 0.13, "mean_absolute_difference_as_percent_of_the_mean_size": 13.3, "mean_absolute_difference_in_changes_between_members_as_percent_of_their_mean_size": 27.6}, "RPBE against r²SCAN+rVV10": {"on_each_member's_sign": {"agree": 2, "disagree": 0}, "on_each_pair's_order": {"agree": 0, "disagree": 1}, "mean_difference": 0.91, "mean_absolute_difference_as_percent_of_the_mean_size": 93.3, "mean_absolute_difference_in_changes_between_members_as_percent_of_their_mean_size": 186.2}}}, {"quantity": "the adsorption energy, in eV", "methods_and_checks": ["Plane-wave PAW DFT on slabs in VASP 6.6.1, with no zero-point terms. A learned potential proposed the structures, r²SCAN+rVV10 converged them, and any other method is a single point on those. This sort of step hasn't been checked against measurements. Where 17 saddles from the same search were set against experiments, mostly for small molecules on silicon and metals, r²SCAN+rVV10's energy from the gas was off by 0.38 eV on average (70% of their mean size), and too low in 16. These checks, and any counts of repeated searches, are from calculations in our DFT code, another code. The quickest 26 of 28 steps that were searched afresh in both codes had the same sort of outcome, though in one a search found only a part of the path. Their r²SCAN+rVV10 barriers and other energies differed by a mean 0.018 eV (under 2%), and by at most 0.05 eV but for two reaction energies (0.13 and 0.28 eV), whose searches probably found different products. The other 2 weren't compared. RPBE has no dispersion term, so can put a state that dispersion binds, as it does a large adsorbed molecule, far too high. The methods' agreement is therefore also counted without it."], "members": [{"member": "HF", "note": "Its own record lists a doubt. Its path starts after some of the surface's atoms have changed their bonds, whose barrier wasn't calculated.", "r²SCAN+rVV10": -1.11, "HSE06-D3(BJ)": -0.92, "rev-vdW-DF2": -0.9, "RPBE": -0.27}, {"member": "H₂O", "note": "Its own record lists a doubt. Its path starts with one bond already parted, for which no saddle was located.", "r²SCAN+rVV10": -1.27, "HSE06-D3(BJ)": -1.12, "rev-vdW-DF2": -1.11, "RPBE": -0.52}, {"member": "NH₃", "note": "Its own record lists a doubt.", "r²SCAN+rVV10": -1.52, "HSE06-D3(BJ)": -1.38, "rev-vdW-DF2": -1.4, "RPBE": -0.77}, {"member": "none", "r²SCAN+rVV10": -0.57, "HSE06-D3(BJ)": -0.48, "rev-vdW-DF2": -0.46, "RPBE": -0.15}], "agreement": {"margin": 0.03, "all methods but RPBE": {"on_each_member's_sign": {"agree": 4, "disagree": 0}, "on_each_pair's_order": {"agree": 6, "disagree": 0}}, "all methods": {"on_each_member's_sign": {"agree": 4, "disagree": 0}, "on_each_pair's_order": {"agree": 6, "disagree": 0}}, "HSE06-D3(BJ) against r²SCAN+rVV10": {"on_each_member's_sign": {"agree": 4, "disagree": 0}, "on_each_pair's_order": {"agree": 6, "disagree": 0}, "mean_difference": 0.143, "mean_absolute_difference_as_percent_of_the_mean_size": 12.8, "mean_absolute_difference_in_changes_between_members_as_percent_of_their_mean_size": 10.3}, "rev-vdW-DF2 against r²SCAN+rVV10": {"on_each_member's_sign": {"agree": 4, "disagree": 0}, "on_each_pair's_order": {"agree": 6, "disagree": 0}, "mean_difference": 0.15, "mean_absolute_difference_as_percent_of_the_mean_size": 13.4, "mean_absolute_difference_in_changes_between_members_as_percent_of_their_mean_size": 11.3}, "RPBE against r²SCAN+rVV10": {"on_each_member's_sign": {"agree": 4, "disagree": 0}, "on_each_pair's_order": {"agree": 6, "disagree": 0}, "mean_difference": 0.69, "mean_absolute_difference_as_percent_of_the_mean_size": 61.7, "mean_absolute_difference_in_changes_between_members_as_percent_of_their_mean_size": 41.9}}}, {"quantity": "the reaction energy, in eV", "methods_and_checks": ["Plane-wave PAW DFT on slabs in VASP 6.6.1, with no zero-point terms. A learned potential proposed the structures, r²SCAN+rVV10 converged them, and any other method is a single point on those. This sort of step hasn't been checked against measurements. Where 17 saddles from the same search were set against experiments, mostly for small molecules on silicon and metals, r²SCAN+rVV10's energy from the gas was off by 0.38 eV on average (70% of their mean size), and too low in 16. These checks, and any counts of repeated searches, are from calculations in our DFT code, another code. The quickest 26 of 28 steps that were searched afresh in both codes had the same sort of outcome, though in one a search found only a part of the path. Their r²SCAN+rVV10 barriers and other energies differed by a mean 0.018 eV (under 2%), and by at most 0.05 eV but for two reaction energies (0.13 and 0.28 eV), whose searches probably found different products. The other 2 weren't compared. RPBE has no dispersion term, so can put a state that dispersion binds, as it does a large adsorbed molecule, far too high. The methods' agreement is therefore also counted without it. A relay comes back unchanged, so it can't change this energy. Any differences here only show which forms of the surface and the product each case's search found."]}]}